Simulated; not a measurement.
{"formula": "Rh3PdGe4", "space_group": "Pm", "property": "electric field gradients and quadrupole couplings", "method": {"name": "r²SCAN", "program": "our DFT code", "known_error": "In our tests on 74 crystals, 83 quadrupole couplings of various elements lay typically 10% from the measured ones, and within 25% four times in five, though small ones can be far off."}, "notes": ["The gradients are for atoms at rest. Vzz is the tensor's principal value of largest size. A coupling is the size of eQVzz/h, for the isotope's tabulated quadrupole moment Q (Stone, IAEA, INDC(NDS)-0833, 2021). A site's number counts its element's sites in the structure's order.", "The gradient at Pd is what is left of large parts that cancel. In our repeats of gradients over 0.3 × 10²¹ V/m² that passed our other checks, our DFT code's and VASP's sizes differed by over a quarter at 3 of 36 sites of Pd and 12 of 55 of Pt."], "caution": "Some of these results are doubtful; see the notes after them.", "values": {"sites": {"Rh1": {"Vzz_1e21_V_per_m2": 5.52, "asymmetry": 0.5}, "Rh2": {"Vzz_1e21_V_per_m2": 5.01, "asymmetry": 0.16}, "Rh3": {"Vzz_1e21_V_per_m2": -5.2, "asymmetry": 0.83}, "Pd": {"Vzz_1e21_V_per_m2": 6.09, "asymmetry": 0.25, "isotope": "105Pd", "quadrupole_coupling_size_MHz": 97.2, "highest_NQR_line_MHz": 28.8}, "Ge1": {"Vzz_1e21_V_per_m2": -6.02, "asymmetry": 0.79, "Vzz_axis": "at 23° to its shortest bond (to Rh)", "isotope": "73Ge", "quadrupole_coupling_size_MHz": 28.5, "highest_NQR_line_MHz": 4.51}, "Ge2": {"Vzz_1e21_V_per_m2": -9.55, "asymmetry": 0.01, "Vzz_axis": "at 44° to its shortest bond (to Rh)", "isotope": "73Ge", "quadrupole_coupling_size_MHz": 45.3, "highest_NQR_line_MHz": 7.55}, "Ge3": {"Vzz_1e21_V_per_m2": -6.26, "asymmetry": 0.41, "Vzz_axis": "at 45° to its shortest bond (to Rh)", "isotope": "73Ge", "quadrupole_coupling_size_MHz": 29.7, "highest_NQR_line_MHz": 4.88}, "Ge4": {"Vzz_1e21_V_per_m2": -8.81, "asymmetry": 0.66, "Vzz_axis": "towards a neighbouring Rh", "isotope": "73Ge", "quadrupole_coupling_size_MHz": 41.7, "highest_NQR_line_MHz": 6.7}}}, "structure": {"cell": {"a": 5.614, "b": 3.434, "c": 6.375, "beta": 90.32}, "sites": [["Rh", "1a", 0, 0, 0], ["Rh", "1a", 0.5004, 0, 0.0935], ["Rh", "1b", 0.0043, 0.5, 0.5977], ["Pd", "1b", 0.5057, 0.5, 0.4967], ["Ge", "1a", 0.3051, 0, 0.731], ["Ge", "1a", 0.8222, 0, 0.3648], ["Ge", "1b", 0.189, 0.5, 0.2236], ["Ge", "1b", 0.6984, 0.5, 0.8749]], "relaxed_in": "r²SCAN", "starting_structure": "a calculated one from the Open Quantum Materials Database"}, "ground_state": {"method": "r²SCAN", "program": "our DFT code", "energy_above_hull_meV_per_atom": 0, "magnetic_order": "none"}, "notes_on_the_results": {"notes": ["By Löwdin's projections, Ge2's p orbital along the axis of Vzz holds 0.99 electrons, and the two across it 0.86 each on average; Ge3's p orbital along the axis of Vzz holds 0.97 electrons, and the two across it 0.86 each on average; Ge4's p orbital along the axis of Vzz holds 0.98 electrons, and the two across it 0.85 each on average. These counts move charge from anions to cations, so they compare only between sites with like neighbours, and to about 0.03 electron. In our tests an imbalance of under 0.2 electron followed the gradient poorly.", "At Rh1, Rh2, Rh3 and Pd, a coarser mesh of k-points may change the gradient by up to a quarter, or by 0.04 × 10²¹ V/m² where it is small.", "Where the asymmetry is near 1, Vzz's sign and axis say little."]}, "run_times": {"this_property": ["Our DFT code, r²SCAN single point with electric field gradients, 2 runs (8 atoms): 34 s (1,456 k-points) and 62 s (3,060 k-points) on 16 vCPUs (AMD EPYC).", "Our DFT code, r²SCAN single point (8 atoms, 672 k-points): 27 s on 16 vCPUs (AMD EPYC).", "Together these used 33 vCPU-minutes."]}}